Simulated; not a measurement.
{"formula": "FeRu6Al5", "space_group": "Immm", "property": "magnetic ground state among collinear orders", "method": {"name": "r²SCAN", "program": "dft", "known_error": "On metals of V to Ni other than oxides and halides in our tests, it told rightly whether a magnet has a net moment or is an antiferromagnet in 82 of 96, made strong magnets' net moments 14% too large on average, and gave moments to 13 of 22 that have no magnetic order. Its competing phases and elements may have used any of our builds. Put on one zero, their energies agreed within 0.13 meV per atom in nine of ten, but about one magnetic run in fifty ended in another state."}, "notes": ["The moments are spins alone, and a site's is that within a sphere whose radius is about 0.4 of its atom's shortest bond.", "A label such as Ru2 counts that element's sites, in the structure's order.", "r²SCAN puts the magnetic metals Cr, Fe and Co too low in energy beside many of their compounds, so one that has been made can seem unstable, most of all where that element is among its competing phases.", "Plain r²SCAN's moments in the antiferromagnetic metals that we tested were about right where the measured ones are large, but 1 to 2 μB too high where those are about 2 μB or less. Plain r²SCAN also gives moments, small or large, to many metals that have no magnetic order."], "caution": "Some of these results are doubtful; see the notes after them.", "structure": {"cell": {"a": 4.21, "b": 5.951, "c": 12.621}, "sites": [["Fe", "2a", 0, 0, 0], ["Ru", "4h", 0, 0.2527, 0.5], ["Ru", "8l", 0, 0.2485, 0.1651], ["Al", "2d", 0.5, 0, 0.5], ["Al", "4i", 0, 0, 0.3329], ["Al", "4j", 0.5, 0, 0.1663]], "relaxed_in": "r²SCAN", "starting_structure": "a calculated one from the Alexandria database"}, "values": {"magnetic_order": "antiferromagnetic", "kind_of_order_is_decided_in_this_method": true, "net_moment_μB_per_formula_unit": 0.0, "site_moments_μB": {"Fe": [2.91, -2.91], "Ru2": [0.04, -0.04]}, "list_of_orders": [{"order": "the ground state's order (spins opposed in all of the Fe–Fe pairs at 4.21 Å, all at 5.95 Å and 1/3 at 7.29 Å)", "energy_meV_per_magnetic_atom": -41}, {"order": "spins opposed in none of the Fe–Fe pairs at 4.21 Å, all at 5.95 Å and 2/3 at 7.29 Å", "energy_meV_per_magnetic_atom": -37}, {"order": "spins opposed in all of the Fe–Fe pairs at 4.21 Å, none at 5.95 Å and 2/3 at 7.29 Å", "energy_meV_per_magnetic_atom": -3.5}, {"order": "parallel spins", "energy_meV_per_magnetic_atom": 0}]}, "ground_state": {"method": "r²SCAN", "program": "dft", "energy_above_hull_meV_per_atom": 6}, "notes_on_the_results": {"notes": ["By their coarse meshes of k-points, the list's energies can be several meV off.", "Spins are opposed in all of the Fe–Fe pairs at 4.21 Å and in all at 5.95 Å. The spins form alternating (110) layers, 3.4 Å apart.", "This is the lowest state found from six collinear starts. The list's distances and energies, per Fe, are from rougher runs with fewer k-points, on the structure relaxed from parallel spins. With the two compared states relaxed and with the full k-points, this state lies 36 meV per Fe below parallel spins. The list leaves out further states, from +1.0 up."]}}